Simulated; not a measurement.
{"formula": "PbAl2SiO6", "space_group": "C2/c", "property": "relaxed structure and formation energy", "method": {"name": "r²SCAN", "program": "dft", "known_error": "On oxides and halides in our tests, it missed measured formation enthalpies by 0.07 eV per atom and volumes by 1% on average. Its competing phases and elements may have used any of our builds. Put on one zero, their energies agreed within 0.13 meV per atom in nine of ten, but about one magnetic run in fifty ended in another state."}, "notes": ["The values with spin–orbit coupling rest on a further run, with no atom moved. All the others leave it out. In our tests on four compounds of Pb, formation energies lay 0.12 eV per atom below measured enthalpies on average without the coupling, and 0.03 below with it.", "The hull is built from a list of measured and predicted phases of these elements, in the same method. Most of those were relaxed by a learned potential and then loosely by DFT, which in a few left the potential's cell as it was.", "Without spin–orbit coupling, which lowers free atoms of Tl, Pb, Bi and Po, the cohesive energy is too high.", "A label such as O1 counts that element's sites, in the structure's order.", "The formation energy is relative to fcc Pb, fcc Al, diamond Si and O₂ molecules.", "Our list of phases has no other structure of this formula, so none was compared.", "The gap in r²SCAN is typically 20 to 30% too narrow, by our tests.", "With spin–orbit coupling a gap in r²SCAN is usually too narrow, so it needn't be nearer the real one than the gap without."], "caution": "Some of these results are doubtful; see the notes after them.", "structure": {"cell": {"a": 9.34, "b": 11.203, "c": 5.582, "beta": 110.41}, "sites": [["Pb", "4e", 0, 0.1441, 0.25], ["Al", "8f", 0.2458, 0.0815, 0.8565], ["Si", "4e", 0, 0.7065, 0.25], ["O", "8f", 0.0669, 0.3678, 0.013], ["O", "8f", 0.134, 0.2078, 0.7183], ["O", "8f", 0.1861, -0.0183, 0.5952]], "relaxed_in": "r²SCAN", "before_relaxation": {"source": "a calculated one from the Alexandria database", "space_group": "C2/c", "cell": {"a": 10.357, "b": 11.041, "c": 5.932, "beta": 117.74}, "sites": [["Pb", "4e", 0, 0.174, 0.25], ["Al", "8f", 0.2447, 0.076, 0.8173], ["Si", "4e", 0, 0.7137, 0.25], ["O", "8f", 0.0775, 0.3629, 0.0159], ["O", "8f", 0.122, 0.2011, 0.7242], ["O", "8f", 0.202, 0.0234, 0.5064]]}}, "values": {"formation_energy_eV_per_atom": -2.79, "energy_above_hull_meV_per_atom": 55, "cohesive_energy_eV_per_atom": 5.96, "band_gap_eV": 4.39, "gap_is_direct": false, "least_direct_gap_eV": 4.42, "density_g_per_cm3": 4.67, "volume_Å3_per_atom": 13.68, "magnetic_order": "none", "formation_energy_with_spin_orbit_eV_per_atom": -2.755, "band_gap_with_spin_orbit_eV": 3.93, "least_direct_gap_with_spin_orbit_eV": 3.96, "dimensions_of_bonding": 3, "is_polar": false, "nearest_neighbours_Å": {"Si–O": 1.61, "Al–O": 1.74, "Pb–O": 2.57}, "neighbours": {"Pb": "8 O at 2.57 to 3.00 Å", "Al": "4 O (1 at 1.74, 1 at 1.76 and 2 at 1.77 Å) [AlO₄ tetrahedron, angles 100 to 122°]", "Si": "4 O (2 at 1.61 and 2 at 1.64 Å) [SiO₄ tetrahedron, angles 106 to 118°]", "O1": "1 Si at 1.61 Å, 1 Al at 1.74 Å (Si–O–Al 124°) and 1 Pb at 3.00 Å", "O2": "1 Si at 1.64 Å, 1 Al at 1.77 Å (Si–O–Al 141°) and 1 Pb at 2.57 Å", "O3": "2 Al at 1.76 and 1.77 Å (142° apart) and 2 Pb at 2.61 and 2.78 Å"}, "shortest_distances_of_other_pairs_Å": {"Al–Si": 2.96, "Pb–Si": 3.25, "Pb–Al": 3.33, "Al–Al": 3.34}, "lowest_mixture_of_other_formulas": [{"formula": "Pb2Al2Si2O9", "space_group": "Pbcn", "share_of_atoms": 0.75, "formation_energy_eV_per_atom": -2.691, "structure_is_from": "the Materials Project"}, {"formula": "Al2O3", "space_group": "R-3c", "share_of_atoms": 0.25, "formation_energy_eV_per_atom": -3.308, "structure_is_from": "the Materials Project"}], "energy_above_that_mixture_meV_per_atom": 55}, "notes_on_the_results": {"notes": ["DFT reaches this structure both by itself and after a learned potential has taken the relaxation's first steps. No distortion of lower symmetry was looked for, except any that an order of spins or orbitals brings, so the crystal may be unstable against one.", "The crystal's relaxation moved far from the starting structure.", "Through its 8 O, Pb shares edges with 2 Pb, 4 Al and 2 Si, and corners with 4 Al. Through its 4 O, Al shares edges with 2 Pb, and corners with 2 Pb, 2 Al (Al–O–Al 142°) and 2 Si. Through its 4 O, Si shares edges with 2 Pb, and corners with 4 Al.", "No moments survive from a start with parallel spins.", "The band gap is indirect, from a point near k = (0.08, 0.87, −0.21) to the zone-boundary point k = (0, 1, 0). At their nearest, the two edges' k-points lie 0.25 Å⁻¹ apart. The least direct gap lies at the zone-boundary point k = (0, 1, 0). Here k is in the reciprocal axes of the conventional cell."]}, "run_times": {"relaxation_and_ground_state": ["The learned potential PET-MAD, first guess at the structure, which DFT may not use (20 atoms): 17 s on 4 vCPUs (AMD EPYC).", "r²SCAN single point, 3 runs (20 atoms): from 19 s (24 k-points) to 27 s (36 k-points, spin-polarised) on 4 vCPUs (Intel Xeon), summing to 72 s.", "r²SCAN relaxation, 4 runs (20 atoms): from 10 s (168 k-points, 2 steps) to 15 s (24 k-points, 10 steps) on 16 vCPUs (Intel Xeon), summing to 52 s.", "r²SCAN single point with band energies, 2 runs (20 atoms, 36 k-points): 5 s (bands at 32 k-points) and 12 s (bands at 92 k-points) on 16 vCPUs (Intel Xeon).", "r²SCAN+SOC single point with band energies, 2 runs (20 atoms, 24 k-points): 11 s (bands at 13 k-points) and 18 s (with a search for the band edges over many further k-points) on 16 vCPUs (Intel Xeon).", "Together these used 32 vCPU-minutes."]}}